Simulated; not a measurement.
{"title": "The residual resistivity of Mo (bcc) with Ag on sites of Mo, 12.0 for each 100 of all its sites", "composition, at.%": {"Mo": 88.0, "Ag": 12.0}, "the perfect crystal": "Mo (bcc), Im-3m (229)", "series": ["The residual resistivity of Mo (bcc) with Ag on sites of Mo", "The residual resistivity of Mo (bcc) with defects, about 12 for each 100 of all the crystal's sites", "The residual resistivity of metals with Ag on sites of the host, about 12 for each 100 of all the crystal's sites"], "method": "The Kubo–Greenwood formula, summed by our own script on the levels and velocities of plane-wave PAW DFT in VASP 6.6.1, in r²SCAN, PBEsol and LDA, all on structures that PBEsol relaxed at 400 eV on 2×2×2 k-points. Each method has one self-consistent run on each cell, on 8 other inequivalent k-points, at 400 eV, with a Gaussian smearing of 0.1 eV and the PBE PAW datasets Mo and Ag. The runs have no spin, and no moments were tried. A periodic cell conducts perfectly by itself, so each one's conductivity, as a mean over directions, was summed with an added scattering rate η of 0.1 to 0.5 eV (a Lorentzian's half width), and fitted to 1/(ρ + aη) + cη. The result is the cells' mean ρ, and the extrapolation is our own. The atoms are at rest, so it leaves out phonons, as well as grain boundaries, surfaces, spin–orbit coupling and localisation beyond the cell.", "structures found by": "Three supercells of different shapes each had 200 Mo sites. In each, 24 random Mo atoms were replaced by Ag. Each cell was shaken and relaxed on the learned potential PET-MAD, and PBEsol then relaxed its atoms and its cell. The disorder is frozen in, and wasn't annealed. We didn't calculate whether the crystal would hold so much, or would hold it in this form, so a real film may instead have other defects, clusters or a second phase.", "our tests": "We compared about 680 of our results with about 3 defects for each 100 sites, in PBEsol, with the dilute limit by another method and program, which they needn't match exactly. In hosts with ample carriers, about 530 defects with no spin gave a median of 0.99 times that limit, with four fifths between 0.78 and 1.22 times, and all between 0.3 and 2.5. Another 70 weak scatterers, whose limit is under 5 µΩ·cm, gave 0.8 to 2.3 times, and 34 that were run with spin 0.2 to 1.9. In semimetals and other hosts with few carriers, 46 gave 0.1 to 3.3 times. That leaves out the cases that we call unresolved and ten whose guests lay in another place, and no larger amount was compared. The functionals share these errors, so their spread is no bound on them.", "lab check": "This method narrowly passed its lab check on crystals. r²SCAN (or PBEsol, for three with moments) was off by a factor of 1.32 on average, where our limit for passing is 1.35, against the measured residual resistivities of 21 crystals with 2 to 26% of vacancies or solutes. It gave 0.6 to 1.3 times the measured value, but 3.5 times for one nitride whose perfect crystal is unstable. It put in the right order all ten pairs that differ only in amount, and whose measured values differ by over 20%. None had interstitials or exchanged atoms, and none was of NiAl, TiN, Ru, Mo, Rh or Ir.", "results": {"r²SCAN": {"the residual resistivity, in µΩ·cm": 63.5, "the same from each cell alone, µΩ·cm": [67.0, 63.3, 60.3], "the same from η of 0.2 to 0.6 eV, µΩ·cm": 65.0, "the same for the perfect crystal, which should give zero, µΩ·cm": 0.1, "states at the Fermi level, per eV and atom": 0.61, "the perfect crystal's states there": 0.52}, "PBEsol": {"the residual resistivity, in µΩ·cm": 63.5, "the same from each cell alone, µΩ·cm": [67.4, 62.8, 60.3], "the same from η of 0.2 to 0.6 eV, µΩ·cm": 64.8, "the same for the perfect crystal, which should give zero, µΩ·cm": 0.1, "states at the Fermi level, per eV and atom": 0.67, "the perfect crystal's states there": 0.57}, "LDA": {"the residual resistivity, in µΩ·cm": 63.1, "the same from each cell alone, µΩ·cm": [67.3, 61.9, 60.1], "the same from η of 0.2 to 0.6 eV, µΩ·cm": 64.4, "the same for the perfect crystal, which should give zero, µΩ·cm": 0.1, "states at the Fermi level, per eV and atom": 0.67, "the perfect crystal's states there": 0.57}}, "the methods' range, as % of their mean": 1, "the resistivity over the number of defects for each 100 of all the sites, µΩ·cm": {"r²SCAN": 5.3, "PBEsol": 5.3, "LDA": 5.3}, "each element's rough share of the states at the Fermi level within the atoms' spheres, in r²SCAN, %": {"Mo": 94, "Ag": 6}, "the relaxed cells, in PBEsol": {"density, g/cm³": 10.5, "the perfect crystal's density, g/cm³": 10.5, "swelling over the perfect crystal with as many sites, % by volume (unsure by 0.5 points or more)": 1.0, "the largest principal strain of any cell against the perfect crystal, at equal volumes, % (unsure by up to 2 points)": 0.2, "rms move of the atoms from their sites, Å": 0.08, "shortest and typical distance from an atom of the first element to the nearest of the second, Å": {"Ag–Ag": [2.66, 2.89], "Ag–Mo": [2.7, 2.74], "Mo–Mo": [2.48, 2.64]}}, "the first cell": {"vectors, Å": [[-3.119, -6.267, -12.547], [3.116, -12.509, 6.262], [-14.101, -1.57, 4.723]], "atoms, Å": [["Mo", -9.45, -18.75, -3.19], ["Mo", -7.73, -17.27, -4.64], ["Mo", -6.36, -15.68, -6.22], ["Mo", -6.28, -18.8, -3.14], ["Mo", -4.69, -17.22, -4.68], ["Mo", -3.17, -15.71, -6.21], ["Mo", -1.53, -17.22, -4.68], ["Mo", -14.09, -14.09, -4.66], ["Mo", -14.17, -17.19, -1.49], ["Mo", -12.49, -15.79, -3.16], ["Mo", -10.95, -14.02, -4.65], ["Mo", -9.45, -12.52, -6.33], ["Mo", -7.74, -10.96, -7.83], ["Mo", -6.25, -9.38, -9.39], ["Mo", -4.71, -7.82, -11.01], ["Mo", -10.92, -17.21, -1.51], ["Mo", -7.79, -13.99, -4.71], ["Mo", -6.31, -12.48, -6.26], ["Mo", -4.7, -10.97, -7.83], ["Mo", -3.15, -9.38, -9.43], ["Mo", -7.8, -17.26, -1.53], ["Mo", -6.31, -15.65, -3.11], ["Mo", -4.72, -14.08, -4.73], ["Mo", -3.17, -12.46, -6.21], ["Mo", -1.6, -10.92, -7.9], ["Mo", -4.71, -17.21, -1.56], ["Mo", -3.18, -15.66, -3.13], ["Mo", -1.67, -14.15, -4.75], ["Mo", -0.06, -15.58, -3.1], ["Mo", -15.65, -9.33, -6.19], ["Mo", -14.02, -7.9, -7.82], ["Mo", -14.1, -10.94, -4.69], ["Mo", -12.45, -9.44, -6.24], ["Mo", -10.99, -7.8, -7.85], ["Mo", -12.51, -12.55, -3.23], ["Mo", -10.94, -10.95, -4.61], ["Mo", -7.77, -7.78, -7.87], ["Mo", -6.26, -6.25, -9.4], ["Mo", -12.45, -15.82, 0.01], ["Mo", -11.04, -14.05, -1.52], ["Mo", -9.38, -12.56, -3.14], ["Mo", -7.8, -10.98, -4.66], ["Mo", -6.31, -9.38, -6.26], ["Mo", -4.65, -7.84, -7.85], ["Mo", -3.22, -6.24, -9.35], ["Mo", -10.93, -17.21, 1.63], ["Mo", -9.37, -15.65, -0.04], ["Mo", -7.8, -14.04, -1.52], ["Mo", -6.24, -12.53, -3.12], ["Mo", -4.72, -10.96, -4.68], ["Mo", -3.19, -9.41, -6.23], ["Mo", -7.85, -17.24, 1.52], ["Mo", -6.26, -15.67, 0.03], ["Mo", -4.71, -14.09, -1.6], ["Mo", -3.14, -12.51, -3.11], ["Mo", -1.66, -10.96, -4.73], ["Mo", -3.15, -15.65, -0.01], ["Mo", -1.65, -14.14, -1.57], ["Mo", 0.0, -15.59, -0.02], ["Mo", -13.98, -7.84, -4.65], ["Mo", -12.55, -6.29, -6.28], ["Mo", -14.1, -11.15, -1.57], ["Mo", -12.51, -9.46, -3.11], ["Mo", -10.97, -7.81, -4.67], ["Mo", -9.39, -6.32, -6.26], ["Mo", -12.45, -12.47, -0.03], ["Mo", -10.93, -10.97, -1.58], ["Mo", -9.39, -9.37, -3.16], ["Mo", -7.8, -7.79, -4.64], ["Mo", -6.26, -6.27, -6.27], ["Mo", -4.71, -4.71, -7.82], ["Mo", -12.42, -15.71, 3.16], ["Mo", -11.01, -14.11, 1.56], ["Mo", -9.39, -12.52, -0.01], ["Mo", -7.83, -10.94, -1.56], ["Mo", -6.28, -9.39, -3.12], ["Mo", -4.72, -7.85, -4.75], ["Mo", -3.16, -6.19, -6.17], ["Mo", -9.36, -15.63, 3.12], ["Mo", -7.88, -14.05, 1.54], ["Mo", -6.25, -12.51, 0.0], ["Mo", -4.7, -10.98, -1.56], ["Mo", -3.16, -9.34, -3.14], ["Mo", -1.53, -7.95, -4.73], ["Mo", -4.72, -14.08, 1.46], ["Mo", -3.12, -12.5, 0.04], ["Mo", -1.65, -10.93, -1.59], ["Mo", -0.08, -9.57, -3.13], ["Mo", -1.56, -14.17, 1.56], ["Mo", 1.58, -14.11, 1.63], ["Mo", -15.71, -6.26, -3.19], ["Mo", -12.48, -6.25, -3.15], ["Mo", -10.95, -7.81, -1.61], ["Mo", -9.36, -6.22, -3.11], ["Mo", -7.79, -4.73, -4.73], ["Mo", -12.45, -12.49, 3.06], ["Mo", -10.86, -11.0, 1.58], ["Mo", -9.42, -9.39, -0.04], ["Mo", -7.86, -7.82, -1.56], ["Mo", -6.21, -6.24, -3.11], ["Mo", -4.72, -4.69, -4.73], ["Mo", -11.03, -14.08, 4.69], ["Mo", -9.37, -12.53, 3.1], ["Mo", -7.81, -10.96, 1.56], ["Mo", -6.28, -9.4, 0.01], ["Mo", -4.78, -7.91, -1.55], ["Mo", -1.59, -4.63, -4.72], ["Mo", -9.42, -15.64, 6.25], ["Mo", -7.96, -14.08, 4.7], ["Mo", -6.23, -12.54, 3.17], ["Mo", -4.73, -10.94, 1.54], ["Mo", -3.12, -9.33, -0.03], ["Mo", -1.4, -7.9, -1.57], ["Mo", -4.62, -14.15, 4.8], ["Mo", -1.58, -10.88, 1.53], ["Mo", 0.02, -9.48, 0.03], ["Mo", -1.49, -14.09, 4.75], ["Mo", -0.13, -12.5, 3.07], ["Mo", -12.5, -12.51, 6.37], ["Mo", -14.09, -4.73, -1.54], ["Mo", -14.24, -7.76, 1.56], ["Mo", -12.51, -6.28, 0.04], ["Mo", -10.99, -4.74, -1.52], ["Mo", -10.97, -7.78, 1.48], ["Mo", -9.37, -6.23, 0.04], ["Mo", -7.8, -4.74, -1.55], ["Mo", -6.32, -3.1, -3.12], ["Mo", -9.39, -9.27, 3.08], ["Mo", -7.83, -7.89, 1.49], ["Mo", -6.22, -6.27, 0.06], ["Mo", -4.77, -4.63, -1.56], ["Mo", -3.21, -3.2, -3.16], ["Mo", -11.03, -14.07, 7.74], ["Mo", -9.33, -12.55, 6.32], ["Mo", -7.95, -10.92, 4.6], ["Mo", -6.28, -9.37, 3.19], ["Mo", -4.68, -7.91, 1.58], ["Mo", -1.45, -4.59, -1.58], ["Mo", -7.84, -14.16, 7.85], ["Mo", -4.68, -10.9, 4.65], ["Mo", -3.18, -9.46, 3.09], ["Mo", -1.51, -7.83, 1.64], ["Mo", -0.07, -6.26, 0.03], ["Mo", -3.17, -12.51, 6.24], ["Mo", -1.52, -10.89, 4.74], ["Mo", -0.02, -9.48, 3.1], ["Mo", -0.07, -12.5, 6.3], ["Mo", 1.62, -10.95, 4.72], ["Mo", -14.05, -4.71, 1.57], ["Mo", -12.47, -6.28, 3.16], ["Mo", -11.02, -4.66, 1.55], ["Mo", -9.4, -3.09, -0.04], ["Mo", -12.59, -9.33, 6.34], ["Mo", -11.06, -7.87, 4.8], ["Mo", -7.83, -4.63, 1.49], ["Mo", -6.27, -3.11, 0.02], ["Mo", -10.97, -10.91, 7.76], ["Mo", -9.34, -9.27, 6.3], ["Mo", -7.87, -7.91, 4.65], ["Mo", -4.7, -4.6, 1.57], ["Mo", -3.16, -3.19, 0.04], ["Mo", -7.95, -10.88, 7.79], ["Mo", -4.59, -7.79, 4.72], ["Mo", -3.21, -6.22, 3.04], ["Mo", -1.53, -4.64, 1.6], ["Mo", 0.05, -3.14, 0.03], ["Mo", -0.04, -6.16, 3.09], ["Mo", -12.6, -3.08, 3.16], ["Mo", -12.47, -6.23, 6.28], ["Mo", -11.04, -4.61, 4.71], ["Mo", -9.42, -3.17, 3.12], ["Mo", -7.83, -1.58, 1.63], ["Mo", -7.88, -4.57, 4.65], ["Mo", -6.26, -3.15, 3.2], ["Mo", -4.71, -1.55, 1.58], ["Mo", -3.19, -6.28, -12.47], ["Ag", -1.62, -14.08, -7.85], ["Ag", -12.51, -12.49, -6.3], ["Ag", -12.52, -18.81, 0.04], ["Ag", -9.37, -15.64, -3.12], ["Ag", -14.08, -14.13, -1.54], ["Ag", -9.35, -9.38, -6.27], ["Ag", -1.56, -7.81, -7.79], ["Ag", 0.0, -12.58, -3.17], ["Ag", -6.28, -15.63, 3.15], ["Ag", 0.01, -12.51, -0.04], ["Ag", -14.1, -7.81, -1.56], ["Ag", -12.59, -9.42, 0.01], ["Ag", -3.13, -6.3, -3.09], ["Ag", -3.13, -12.55, 3.13], ["Ag", -12.55, -9.39, 3.08], ["Ag", -10.95, -10.9, 4.72], ["Ag", -3.12, -6.27, -0.04], ["Ag", -6.3, -12.49, 6.24], ["Ag", -9.43, -6.26, 3.14], ["Ag", -6.28, -6.26, 3.12], ["Ag", -1.58, -1.56, -1.6], ["Ag", -9.43, -12.54, 9.44], ["Ag", -6.24, -9.4, 6.29], ["Ag", -1.59, -7.82, 4.68]]}, "run_times": ["relaxations with the learned potential PET-MAD, and not DFT, 4 runs (200 atoms): 32 to 41 s each on 4 vCPUs (AMD EPYC).", "PBEsol relaxation, in VASP, 8 runs (200 atoms): 423 to 3,754 s each on 32 vCPUs (AMD EPYC).", "r²SCAN single point with optical matrix elements, in VASP, 6 runs (200 atoms): 2,181 to 6,429 s each on 32 vCPUs (AMD EPYC).", "PBEsol single point with optical matrix elements, in VASP, 6 runs (200 atoms): 1,168 to 3,969 s each on 32 vCPUs (AMD EPYC, Intel Xeon).", "LDA single point with optical matrix elements, in VASP, 6 runs (200 atoms): 1,130 to 4,319 s each on 32 vCPUs (AMD EPYC, Intel Xeon)."]}